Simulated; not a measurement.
{"formula": "YSc(AsO4)2", "space_group": "I-4m2", "property": "elastic stiffness", "method": {"name": "r²SCAN, from the stresses under strains of about 1% with the atoms relaxed, at 0 K", "program": "dft", "known_error": "In our tests of r²SCAN on semiconductors and insulators without moments, the bulk modulus was typically 6% from the measured one (167 crystals), and the shear modulus 4%, mostly too high (57)."}, "notes": ["The constants are the independent ones, in Voigt's notation, with x along a and y in the plane of a and b.", "The first three moduli are a polycrystal's, as Hill's means of Reuss's and Voigt's bounds, and they give the sound speeds and the Debye temperature. The hydrostatic bulk modulus is a single crystal's, in the limit of zero pressure. The minimum conductivity is Cahill's estimate of what vibrations alone would carry in the same solid fully disordered, at high temperature, and isn't the crystal's.", "An elastically stable crystal can still have unstable vibrations.", "The remaining notes are on the crystal's structure and ground state.", "The gap in r²SCAN is typically 20 to 30% too narrow, by our tests."], "structure": {"cell": {"a": 6.917, "c": 6.192}, "sites": [["Y", "2a", 0, 0, 0], ["Sc", "2c", 0, 0.5, 0.25], ["As", "2b", 0, 0, 0.5], ["As", "2d", 0, 0.5, 0.75], ["O", "8i", 0.1878, 0, 0.6749], ["O", "8i", 0.3205, 0, 0.0669]], "relaxed_in": "r²SCAN", "starting_structure": "a calculated one from the Alexandria database"}, "values": {"bulk_modulus_GPa": 147, "shear_modulus_GPa": 66.4, "young_modulus_GPa": 173, "poisson_ratio": 0.3, "elastically_stable": true, "elastic_constants_GPa": {"C11": 254, "C12": 48.8, "C13": 103, "C33": 343, "C44": 73.7, "C66": 26.3}, "density_g_per_cm3": 4.62, "hydrostatic_bulk_modulus_GPa": 144, "bulk_modulus_bounds_GPa": [144, 151], "shear_modulus_bounds_GPa": [58.2, 74.5], "universal_anisotropy_index": 1.5, "bulk_over_shear_modulus": 2.22, "young_moduli_along_x_y_z_GPa": [222, 222, 273], "linear_compressibilities_along_x_y_z_per_TPa": [2.9, 2.9, 1.17], "longitudinal_sound_speed_km_per_s": 7.15, "transverse_sound_speed_km_per_s": 3.79, "mean_sound_speed_km_per_s": 4.24, "debye_temperature_K": 546, "minimum_lattice_thermal_conductivity_W_per_m_K": 1.5}, "ground_state": {"method": "r²SCAN", "program": "dft", "energy_above_hull_meV_per_atom": 19, "magnetic_order": "none"}, "run_times": {"this_property": ["r²SCAN relaxation in a fixed cell for the elastic constants, 2 runs (12 atoms, 5×5×5 k-mesh, 6 steps): 18 to 19 s each on 16 vCPUs (AMD EPYC).", "r²SCAN relaxation in a fixed cell for the elastic constants, 2 runs (12 atoms, 5×5×5 k-mesh, 4 steps): 27 to 30 s each on 4 vCPUs (AMD EPYC).", "Together these used 14 vCPU-minutes."]}}